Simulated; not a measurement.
{"formula": "Mg3PtN", "space_group": "Pm-3m", "property": "plasma frequency and Fermi velocity", "method": {"name": "r²SCAN", "program": "The DFT code and BoltzTraP2 26.3.1", "known_error": "In our tests on 28 metals, its plasma frequencies missed the measured ones by 13% in the median and were mostly too high, most of all in the magnets Fe and FeSn, at 1.7 and 2.6 times the measured."}, "notes": ["BoltzTraP2 interpolated the bands from 110 irreducible k-points. The sums over the Fermi surface are at 300 K, without spin–orbit coupling. The plasma frequency is Drude's, unscreened. All electrons are taken to have one mean free path λ, which isn't calculated. Correlations that make electrons heavier are left out."], "values": {"plasma_frequency_eV": 5.31, "rms_fermi_velocity_1e5_m_per_s": 7.0, "resistivity_times_mean_free_path_1e-16_ohm_m2": 12.7}, "structure": {"cell": {"a": 4.166}, "sites": [["Mg", "3c", 0, 0.5, 0.5], ["Pt", "1a", 0, 0, 0], ["N", "1b", 0.5, 0.5, 0.5]], "relaxed_in": "r²SCAN", "starting_structure": "a calculated one from the Open Quantum Materials Database"}, "ground_state": {"method": "r²SCAN", "program": "dft", "energy_above_hull_meV_per_atom": 142, "magnetic_order": "none"}, "notes_on_the_results": {"notes": ["On their own k-mesh, these sums have 0.32 states per eV and atom at the Fermi level."]}, "run_times": {"this_property": ["r²SCAN single point with band energies, 3 runs (5 atoms, 686 k-points): from 7 s (bands at 56 k-points) to 12 s (bands at 320 k-points) on 4 vCPUs, summing to 26 s.", "BoltzTraP2, band interpolation and Boltzmann transport, 2 runs (5 atoms, 3 bands): 10 s (56 irreducible k-points) and 13 s (110 irreducible k-points) on 4 vCPUs (Intel Xeon).", "Together these used 3.3 vCPU-minutes."]}}